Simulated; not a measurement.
{"formula": "BaCa(CO3)2", "space_group": "P2_1/m", "property": "phonon spectrum", "method": {"name": "harmonic phonons by finite displacements in r²SCAN", "program": "The DFT code for the forces and phonopy 4.13 for the interpolation, with our own scripts for the force constants and sums", "known_error": "In our tests of r²SCAN on insulators without moments, the highest optical frequency at Γ, without any longitudinal shift, was typically 1.3% from the measured one (91 crystals) and the entropy at 298 K 1.2% (62), with nine in ten within about 6 and 4%, but one soft polar mode was 30% too low."}, "notes": ["The force constants are from frozen waves at 10 distinct wavevectors, on a superlattice that is at least 13 Å across.", "The LO–TO splitting is from Born charges and ε∞ found by perturbation theory with r²SCAN.", "The optical frequencies at Γ are without the shift of the longitudinal modes.", "The sums over the modes are given whether or not the crystal survives to each temperature, and leave out anharmonicity and thermal expansion.", "An instability between the calculated wavevectors could be missed, as could a weak one to a uniform strain.", "The Debye temperature is that of a Debye spectrum with the same mean frequency, and can lie far from the usual one, which rests on the sound waves.", "The dispersion's lines are in the reciprocal axes of the conventional cell, and run from Γ up to the wave that doubles the primitive cell. A point with * is interpolated, which is least sure for the lowest branches, and can make a real mode imaginary. At ζ = 0 the longitudinal modes have their shift for that direction.", "Wavevectors q are in the reciprocal axes of the conventional cell.", "The remaining notes are on the crystal's structure and ground state.", "The gap in r²SCAN is typically 20 to 30% too narrow, by our tests."], "values": {"has_imaginary_modes": false, "highest_frequency_cm-1": 1592, "optical_frequencies_at_gamma_cm-1": [72, 73, 82, 88, 93, 103, 109, 114, 121, 131, 132, 149, 153, 155, 165, 167, 178, 182, 193, 199, 206, 218, 226, 230, 233, 242, 254, 265, 273, 286, 290, 302, 312, 675, 683, 687, 692, 697, 697, 713, 721, 854, 855, 867, 867, 1091, 1093, 1096, 1097, 1363, 1386, 1400, 1426, 1466, 1495, 1521, 1524], "highest_longitudinal_frequency_at_gamma_cm-1": 1592, "frequencies_at_zone_boundary_cm-1": {"q = (0, 0, 1/2)": [48, 49, 55, 68, 74, 80, 92, 98, 101, 114, 115, 129, 131, 137, 150, 151, 158, 163, 169, 173, 174, 186, 187, 202, 229, 229, 240, 241, 243, 254, 267, 268, 276, 299, 310, 370, 675, 683, 687, 692, 697, 697, 714, 719, 856, 860, 867, 870, 1091, 1094, 1096, 1097, 1364, 1379, 1410, 1422, 1497, 1498, 1518, 1523], "q = (1/2, 0, 0)": [48, 51, 51, 54, 88, 92, 94, 104, 108, 117, 118, 127, 133, 152, 156, 160, 163, 166, 173, 177, 184, 194, 202, 203, 218, 229, 236, 242, 248, 274, 277, 283, 285, 296, 307, 310, 679, 679, 688, 691, 696, 697, 711, 716, 854, 855, 868, 869, 1093, 1093, 1096, 1097, 1363, 1379, 1408, 1424, 1482, 1514, 1532, 1581], "q = (1/2, 0, 1/2)": [50, 63, 68, 72, 86, 89, 92, 107, 111, 114, 116, 123, 133, 147, 147, 148, 170, 178, 179, 186, 194, 195, 197, 197, 206, 223, 227, 239, 243, 257, 263, 287, 288, 290, 325, 333, 679, 679, 687, 691, 696, 697, 711, 715, 855, 856, 868, 869, 1093, 1094, 1096, 1097, 1363, 1382, 1398, 1431, 1477, 1500, 1549, 1590], "q = (0, 1/2, 0)": [60, 60, 80, 80, 88, 88, 94, 94, 110, 110, 126, 126, 139, 139, 165, 165, 167, 167, 187, 187, 194, 194, 206, 206, 226, 226, 236, 236, 246, 246, 277, 277, 297, 297, 303, 303, 683, 683, 688, 688, 704, 704, 715, 715, 854, 854, 866, 866, 1089, 1089, 1093, 1093, 1405, 1405, 1467, 1467, 1479, 1479, 1516, 1516], "q = (0, 1/2, 1/2)": [60, 60, 82, 82, 98, 98, 101, 101, 106, 106, 124, 124, 142, 142, 167, 167, 170, 170, 185, 185, 199, 199, 207, 207, 221, 221, 223, 223, 251, 251, 270, 270, 296, 296, 308, 308, 683, 683, 688, 688, 704, 704, 715, 715, 855, 855, 866, 866, 1089, 1089, 1093, 1093, 1420, 1420, 1459, 1459, 1472, 1472, 1511, 1511], "q = (1/2, 1/2, 0)": [61, 61, 77, 77, 103, 103, 115, 115, 122, 122, 144, 144, 148, 148, 163, 163, 169, 169, 176, 176, 197, 197, 214, 214, 223, 223, 228, 228, 246, 246, 276, 276, 294, 294, 311, 311, 684, 684, 688, 688, 703, 703, 710, 710, 854, 854, 866, 866, 1090, 1090, 1093, 1093, 1403, 1403, 1432, 1432, 1484, 1484, 1548, 1548], "q = (1/2, 1/2, 1/2)": [71, 71, 83, 83, 103, 103, 113, 113, 120, 120, 140, 140, 150, 150, 162, 162, 171, 171, 175, 175, 198, 198, 210, 210, 221, 221, 234, 234, 243, 243, 281, 281, 291, 291, 304, 304, 684, 684, 688, 688, 703, 703, 710, 710, 854, 854, 866, 866, 1089, 1089, 1093, 1093, 1406, 1406, 1432, 1432, 1486, 1486, 1545, 1545]}, "dispersion_cm-1": {"(ζ, 0, 0)": {"ζ = 0": [0, 0, 0, 72, 73, 82, 88, 96, 103, 109, 114, 121, 131, 132, 150, 153, 155, 165, 167, 178, 193, 199, 202, 206, 218, 226, 230, 233, 254, 265, 273, 286, 290, 299, 312, 336, 675, 683, 687, 693, 697, 697, 713, 721, 854, 855, 867, 871, 1091, 1093, 1096, 1097, 1363, 1386, 1400, 1426, 1492, 1495, 1524, 1571], "ζ = 1/4*": [30, 30, 58, 67, 81, 86, 94, 99, 104, 112, 113, 116, 135, 145, 150, 154, 163, 169, 174, 179, 180, 190, 203, 211, 218, 225, 227, 240, 260, 263, 273, 280, 294, 299, 304, 329, 676, 682, 687, 692, 696, 697, 712, 719, 854, 855, 867, 870, 1092, 1092, 1096, 1098, 1363, 1382, 1405, 1425, 1484, 1505, 1531, 1575], "ζ = 1/2": [48, 51, 51, 54, 88, 92, 94, 104, 108, 117, 118, 127, 133, 152, 156, 160, 163, 166, 173, 177, 184, 194, 202, 203, 218, 229, 236, 242, 248, 274, 277, 283, 285, 296, 307, 310, 679, 679, 688, 691, 696, 697, 711, 716, 854, 855, 868, 869, 1093, 1093, 1096, 1097, 1363, 1379, 1408, 1424, 1482, 1514, 1532, 1581]}, "(0, ζ, 0)": {"ζ = 0": [0, 0, 0, 72, 73, 85, 88, 93, 103, 114, 121, 127, 131, 133, 149, 153, 155, 165, 167, 178, 182, 199, 206, 207, 221, 226, 230, 233, 242, 254, 265, 273, 290, 302, 312, 353, 675, 683, 687, 692, 697, 697, 713, 721, 854, 855, 867, 867, 1091, 1093, 1096, 1097, 1386, 1387, 1426, 1466, 1495, 1507, 1521, 1524], "ζ = 1/4*": [35, 52, 67, 82, 85, 86, 90, 96, 107, 121, 123, 126, 138, 138, 151, 155, 160, 166, 174, 181, 190, 196, 200, 205, 222, 227, 231, 236, 247, 252, 269, 271, 290, 301, 302, 337, 679, 684, 687, 691, 700, 701, 714, 718, 854, 855, 866, 866, 1090, 1092, 1094, 1096, 1395, 1396, 1444, 1466, 1483, 1503, 1517, 1518], "ζ = 1/2": [60, 60, 80, 80, 88, 88, 94, 94, 110, 110, 126, 126, 139, 139, 165, 165, 167, 167, 187, 187, 194, 194, 206, 206, 226, 226, 236, 236, 246, 246, 277, 277, 297, 297, 303, 303, 683, 683, 688, 688, 704, 704, 715, 715, 854, 854, 866, 866, 1089, 1089, 1093, 1093, 1405, 1405, 1467, 1467, 1479, 1479, 1516, 1516]}, "(0, 0, ζ)": {"ζ = 0": [0, 0, 0, 72, 73, 82, 88, 102, 103, 109, 114, 131, 132, 140, 153, 155, 156, 165, 167, 178, 182, 193, 199, 206, 218, 226, 233, 234, 247, 257, 265, 273, 286, 290, 312, 368, 675, 683, 687, 692, 697, 697, 713, 721, 855, 860, 867, 870, 1091, 1093, 1097, 1097, 1363, 1386, 1400, 1426, 1494, 1495, 1521, 1524], "ζ = 1/4*": [26, 31, 46, 73, 73, 79, 88, 99, 102, 111, 117, 128, 132, 142, 151, 151, 157, 165, 169, 174, 182, 186, 193, 202, 227, 228, 230, 239, 245, 260, 261, 273, 279, 297, 311, 369, 675, 683, 687, 692, 696, 697, 713, 720, 856, 860, 867, 870, 1091, 1094, 1097, 1097, 1363, 1382, 1405, 1424, 1495, 1497, 1519, 1524], "ζ = 1/2": [48, 49, 55, 68, 74, 80, 92, 98, 101, 114, 115, 129, 131, 137, 150, 151, 158, 163, 169, 173, 174, 186, 187, 202, 229, 229, 240, 241, 243, 254, 267, 268, 276, 299, 310, 370, 675, 683, 687, 692, 697, 697, 714, 719, 856, 860, 867, 870, 1091, 1094, 1096, 1097, 1364, 1379, 1410, 1422, 1497, 1498, 1518, 1523]}}, "density_of_states": {"bin_width_cm-1": 100, "percent_of_modes": [11, 26, 19, 3, 0, 0, 8, 5, 7, 0, 7, 0, 0, 2, 7, 4]}, "mean_frequency_cm-1": 524, "mean_frequency_by_element_cm-1": {"Ba": 95, "Ca": 226, "C": 1006, "O": 485}, "debye_temperature_of_the_mean_frequency_K": 1006, "widest_gap_cm-1": 304, "branch_groups": [{"branches": 36, "range_cm-1": [0, 371], "kinetic_energy_percent": {"O": 60, "Ba": 17, "Ca": 17}}, {"branches": 8, "range_cm-1": [675, 721], "kinetic_energy_percent": {"O": 91}}, {"branches": 4, "range_cm-1": [854, 873], "kinetic_energy_percent": {"C": 79, "O": 21}}, {"branches": 4, "range_cm-1": [1089, 1098], "kinetic_energy_percent": {"O": 99}}, {"branches": 8, "range_cm-1": [1363, 1592], "kinetic_energy_percent": {"C": 72, "O": 28}}], "zero_point_energy_meV_per_atom": 97.5, "vibrational_free_energy_meV_per_atom": {"50 K": 97, "100 K": 95, "200 K": 84, "298 K": 67, "600 K": -18, "1000 K": -181}, "vibrational_entropy_J_per_K_mol_atoms": {"50 K": 1.9, "100 K": 6.3, "200 K": 14.2, "298 K": 20.2, "600 K": 33.2, "1000 K": 44.4}, "isochoric_heat_capacity_J_per_K_mol_atoms": {"50 K": 3.9, "100 K": 9.0, "200 K": 13.6, "298 K": 16.2, "600 K": 20.8, "1000 K": 23.1}, "isochoric_specific_heat_at_298_K_J_per_g_K": 0.545, "mean_on_site_force_constant_N_per_m": {"Ba": 92, "Ca": 139, "C": 892, "O": 381}, "rms_displacement_along_one_axis_at_298_K_Å": {"Ba": 0.099, "Ca": 0.088, "C": 0.094, "O": 0.121}, "rms_displacement_along_one_axis_at_0_K_Å": {"Ba": 0.039, "Ca": 0.047, "C": 0.054, "O": 0.067}, "rms_displacement_by_axis_at_298_K_Å": {"Ba": {"a": 0.09, "b": 0.098, "c": 0.102}, "Ca": {"a": 0.089, "b": 0.083, "c": 0.091}, "C": {"a": 0.088, "b": 0.095, "c": 0.097}, "O": {"a": 0.112, "b": 0.115, "c": 0.129}}}, "measured": ["Measured: highest zone-centre phonon 1511 cm⁻¹ (295 K, Raman scattering)."], "structure": {"cell": {"a": 6.541, "b": 5.249, "c": 8.094, "beta": 106.21}, "sites": [["Ba", "2e", 0.2102, 0.25, 0.3518], ["Ca", "2e", 0.3038, 0.25, 0.8767], ["C", "2e", 0.7478, 0.25, 0.399], ["C", "2e", 0.7531, 0.25, 0.8854], ["O", "2e", 0.64, 0.25, 0.5085], ["O", "2e", 0.9374, 0.25, 0.8638], ["O", "4f", 0.1923, 0.5382, 0.6538], ["O", "4f", 0.3475, 0.5394, 0.1064]], "relaxed_in": "r²SCAN", "starting_structure": "a measured one from the Crystallography Open Database"}, "ground_state": {"method": "r²SCAN", "program": "dft", "energy_above_hull_meV_per_atom": 0, "magnetic_order": "none"}, "notes_on_the_results": {"notes": ["The zone's boundary is listed only where a wave doubles the cell. The softest mode there has 72% of its kinetic energy on Ba and 20% on O, and moves the atoms mostly along a."]}, "run_times": {"this_property": ["r²SCAN single point (20 atoms, 64 k-points): 19 s on 4 vCPUs (AMD EPYC).", "r²SCAN single point, 210 runs: from 7 s (20 atoms, 64 k-points) to 48 s (80 atoms, 16 k-points) on 16 vCPUs, summing to 69 min.", "r²SCAN DFPT permittivity and Born charges with their ground state (20 atoms, 36 k-points, further k-points of its own for the field's response): 12 s on 16 vCPUs (AMD EPYC).", "phonopy, phonon spectrum and thermal properties from given force constants (20 atoms): 10 s on 4 vCPUs (AMD EPYC).", "phonopy, phonon density of states from given force constants (20 atoms): 5 s on 4 vCPUs (AMD EPYC).", "phonopy, phonon dispersion from given force constants (20 atoms): 3 s on 4 vCPUs (AMD EPYC).", "Together these used 19 vCPU-hours."]}}